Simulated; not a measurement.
{"layers_of": "N", "formula": "N", "series": "Only the coverage changes.", "face": "C49-TiSi₂(021)", "about": "Part of a network of reactions for the thermal atomic layer deposition of TiSi2 on itself. The slab was cut from the crystal at rev-vdW-DF2's lattice (a = 3.537, b = 13.585, c = 3.572 Å), and is 8.6 Å thick, with its lowest 56% of atoms held and Si outermost. In rev-vdW-DF2 it had the lowest surface energy, by only 0.1%, of 34 endings of 9 low-index faces that aren't polar, each in its smallest cell, at chemical potentials midway between those of the film's equilibria with its two neighbouring solids. In rev-vdW-DF2's tests of this slab with Cl, CO and an adatom, a finer k-mesh than the energies' moved an energy of adsorption by up to 0.010 eV (0.7%), a wider cell (where the site was the same) by 0.01 eV (0.8%), and more held layers by 0.04 eV (3.3%), where the percentages are of those energies' mean size. By rev-vdW-DF2's static energies this ending would take up more Si even at the film's Si-poor limit, so a lone fragment here binds to a face that would probably be partly covered. The solid TiSi2 of a cycle's reactions is the usual form, against which this one's static energy is -0.015 eV an atom in rev-vdW-DF2. The film is taken to be this form of the crystal, though it may grow in another, or be amorphous.", "method": "Plane-wave PAW DFT in our DFT code. rev-vdW-DF2 made the structures and vibrations, from starts that learned potentials proposed, and r²SCAN+rVV10, optB88-vdW and RPBE are single points on those structures. optB88-vdW is close kin to rev-vdW-DF2, so their agreement shows little. RPBE has no dispersion, so it binds large fragments too weakly, to the slab and to each other. A star marks what is adsorbed. Energies are electronic, with no zero-point energy unless they say so. PET-MAD ran with D3 dispersion. The slab is Ti30Si60, with its lowest 50 atoms held, in a cell of 1.36 nm² by 22.5 Å, with a dipole correction. Its k-mesh is 2×2 shifted for structures and 3×3 for energies, which are extrapolated from a Gaussian smearing of 0.2 eV. Each energy had a search for lower electronic states. rev-vdW-DF2's also tested for a magnet, and the other methods have spin only where it found one. Each layer is the lowest that was found with every copy whole and touching the slab, and with no atom of the slab over about 1.8 Å from its site. It has to repeat with the cell, so an order that doesn't fit is missed. Copies may not come within bonding distance, of about 1.25 single bonds, except by metal, Si or B atoms, or as bare P. Nothing here tests a layer against breaking up, or against a compound of the film.", "known_errors": ["Against 9 binding energies of H, O and small molecules on Ru, Rh and Ir, derived from measurements, the mean absolute error was 0.33 eV (29% of the mean size) in rev-vdW-DF2, 0.49 (43%) in r²SCAN+rVV10, 0.33 (29%) in optB88-vdW and 0.29 (25%) in RPBE. In rev-vdW-DF2, all of them were too strong. RPBE's error is mostly that of NH₃ and two alkanes, which it binds too weakly or not at all. In rev-vdW-DF2, 7 differences between them of over 0.2 eV (0.61 on average) were 25% off, and 100% had the right sign. So rev-vdW-DF2 missed our pass mark (0.2 eV and 25%, with differences under 50% off and 85% right in sign). Trends between faces are barely tested. No measured case had a halogen, a precursor or a large ligand, or was on Mo or a compound.", "Against the 7 densest layers seen in vacuum on Ru and Rh, the mean absolute error was 0.10 of a layer (17% of the mean size) in rev-vdW-DF2, 0.14 (23%) in r²SCAN+rVV10, 0.10 (17%) in optB88-vdW and 0.08 (14%) in RPBE. Ours end where one more molecule binds by under 30 kT, partly at assumed temperatures, and Cl's and Br's were 56% and 31% too dense in rev-vdW-DF2, though slow sticking may limit the measured ones. Against 2 measured falls of binding with coverage on Ru, the mean absolute error was 0.18 eV (41% of the mean size) in rev-vdW-DF2, 0.15 (34%) in r²SCAN+rVV10, 0.18 (40%) in optB88-vdW and 0.07 (16%) in RPBE. So rev-vdW-DF2 met our pass mark (20% in the layers, and 0.2 eV and 50% in the falls). No measured case was of a large ligand, or on Mo or a compound.", "For 42 random fragments and faces, a search twice as long from another seed differed by 0.010 eV a copy on average over 216 counts (4% of their mean change with coverage), and 0.24 at worst, where no atom of the slab had moved by over 0.8 Å. Where one had, it was 0.037 eV a copy on average over 69 counts (11% of their mean change with coverage), and 0.23 at worst.", "In 54 random cases with no spin in the narrower cells, VASP's r²SCAN+rVV10 gave the changes in a copy's mean energy with coverage within 0.011 eV of this program's on average (2.4% of their mean size), and 0.05 eV at worst."], "search": "At each count the learned potential PET-MAD began 64 to 112 relaxations, of ordered and random arrangements and of changes to the lowest. Another learned potential also ranked the lowest, with short anneals. DFT relaxed up to 4 of each count, and a lower one may exist.", "reaction": "½ N2(g) → N*", "how_to_read": "A further copy's energy is the mean for those added since the row before. Structures have z from the clean slab's highest atom. Only the last listed copy vibrates, with everything else still, and it needn't be a typical one.", "clean_face_in_rev-vdW-DF2": {"sides_Å": [[11.71, 0.0], [-1.65, 11.59]], "repeats_of_its_smallest_cell": 5, "work_function_eV": 4.95, "highest_atoms_Å": "Si 8.72 1.95 -2.32; Si 6.04 4.27 -2.32; Si 9.74 11.22 -2.32; Si 0.70 8.90 -2.32; Si 3.37 6.58 -2.32; Si 4.95 11.10 -1.83; Si 3.93 1.83 -1.83; Si 7.62 8.78 -1.83; Si 10.29 6.46 -1.83; Si 1.26 4.14 -1.83; Ti 3.24 9.13 -1.30; Ti 0.57 11.44 -1.30; Ti 5.91 6.81 -1.30; Ti 8.58 4.49 -1.31; Ti 11.25 2.17 -1.31; Ti 6.46 2.05 -1.03; Ti 3.79 4.37 -1.03; Ti 7.48 11.32 -1.03; Ti 10.16 9.00 -1.03; Ti 1.12 6.68 -1.03; Si 4.80 0.13 -0.28; Si 2.12 2.45 -0.28; Si 5.81 9.41 -0.28; Si 8.49 7.08 -0.28; Si -0.55 4.76 -0.28; Si 0.87 9.10 0.00; Si 9.91 11.42 0.00; Si 3.55 6.78 0.00; Si 6.22 4.46 0.00; Si 8.89 2.14 0.00"}, "layers": [{"copies": 1, "per_nm²": 0.7, "each_further_copy_eV": {"rev-vdW-DF2": -1.35, "r²SCAN+rVV10": -1.44, "optB88-vdW": -1.4, "RPBE": -0.86, "range": "0.58 eV, 46% of their mean size (0.09 eV without RPBE)", "signs": "agree"}, "in_rev-vdW-DF2": {"copies_by_their_bonds": {"N to 2 Si and 2 Ti": 1}, "bonds_to_the_slab_Å": {"N–Si": "1.73 to 1.75", "N–Ti": "2.24"}, "mean_bader_charge_e": -2.1, "work_function_eV": 4.86, "largest_move_of_a_slab_atom_Å": 0.12, "the_last_copy's_wavenumbers_cm-1": "249 328 821", "structure_Å": "N 10.06 3.50 0.10"}}, {"copies": 3, "per_nm²": 2.2, "each_further_copy_eV": {"rev-vdW-DF2": -1.34, "r²SCAN+rVV10": -1.43, "optB88-vdW": -1.38, "RPBE": -0.85, "range": "0.58 eV, 46% of their mean size (0.09 eV without RPBE)", "signs": "agree"}, "mean_of_all_copies_eV": {"rev-vdW-DF2": -1.35, "r²SCAN+rVV10": -1.43, "optB88-vdW": -1.39, "RPBE": -0.85}, "in_rev-vdW-DF2": {"copies_by_their_bonds": {"N to 2 Si and 2 Ti": 3}, "bonds_to_the_slab_Å": {"N–Si": "1.72 to 1.75", "N–Ti": "2.25 to 2.29"}, "to_the_nearest_other_copy_Å": "3.46 to 7.11", "mean_bader_charge_e": -2.11, "work_function_eV": 4.69, "largest_move_of_a_slab_atom_Å": 0.12, "the_last_copy's_wavenumbers_cm-1": "241 320 834", "structure_Å": "N 4.71 8.19 0.12; N 10.07 3.52 0.12; N 2.10 10.45 0.12"}}, {"copies": 5, "per_nm²": 3.7, "each_further_copy_eV": {"rev-vdW-DF2": -1.28, "r²SCAN+rVV10": -1.39, "optB88-vdW": -1.32, "RPBE": -0.82, "range": "0.57 eV, 47% of their mean size (0.11 eV without RPBE)", "signs": "agree"}, "mean_of_all_copies_eV": {"rev-vdW-DF2": -1.32, "r²SCAN+rVV10": -1.42, "optB88-vdW": -1.36, "RPBE": -0.84}, "in_rev-vdW-DF2": {"copies_by_their_bonds": {"N to 2 Si and 2 Ti": 5}, "bonds_to_the_slab_Å": {"N–Si": "1.72 to 1.74", "N–Ti": "2.32 to 2.33"}, "to_the_nearest_other_copy_Å": "3.53 to 3.54", "mean_bader_charge_e": -2.11, "work_function_eV": 4.58, "largest_move_of_a_slab_atom_Å": 0.16, "the_last_copy's_wavenumbers_cm-1": "223 318 845", "structure_Å": "N 7.43 5.87 0.17; N 10.10 3.55 0.17; N 1.07 1.23 0.17; N 4.76 8.19 0.17; N 2.09 10.50 0.17"}}, {"copies": 8, "per_nm²": 5.9, "each_further_copy_eV": {"rev-vdW-DF2": -0.9, "r²SCAN+rVV10": -0.99, "optB88-vdW": -0.98, "RPBE": -0.38, "range": "0.61 eV, 75% of their mean size (0.09 eV without RPBE)", "signs": "agree"}, "mean_of_all_copies_eV": {"rev-vdW-DF2": -1.16, "r²SCAN+rVV10": -1.26, "optB88-vdW": -1.22, "RPBE": -0.67}, "in_rev-vdW-DF2": {"copies_by_their_bonds": {"N to 2 Si and 2 Ti": 8}, "bonds_to_the_slab_Å": {"N–Si": "1.68 to 1.82", "N–Ti": "2.10 to 2.44"}, "to_the_nearest_other_copy_Å": "2.72 to 2.80", "mean_bader_charge_e": -2.09, "work_function_eV": 4.52, "largest_move_of_a_slab_atom_Å": 0.49, "the_last_copy's_wavenumbers_cm-1": "331 428 751", "structure_Å": "N 1.09 1.25 0.13; N 7.37 5.97 0.13; N 2.01 7.94 0.38; N 4.78 8.21 0.13; N -0.44 10.06 0.38; N 10.21 3.50 0.13; N 2.25 10.69 0.19; N 7.51 3.26 0.28"}}, {"copies": 10, "per_nm²": 7.4, "mean_of_all_copies_eV": {"rev-vdW-DF2": -1.04, "r²SCAN+rVV10": -1.14, "optB88-vdW": -1.1, "RPBE": -0.54}, "in_rev-vdW-DF2": {"copies_by_their_bonds": {"N to 2 Si and 2 Ti": 9, "N to 1 Si and 2 Ti": 1}, "bonds_to_the_slab_Å": {"N–Si": "1.68 to 1.84", "N–Ti": "1.94 to 2.50"}, "to_the_nearest_other_copy_Å": "2.59 to 2.84", "copies_under_a_slab_atom": 3, "mean_bader_charge_e": -2.05, "work_function_eV": 4.45, "largest_move_of_a_slab_atom_Å": 1.12, "the_last_copy_is_bonded": "N to 2 Si and 2 Ti", "the_last_copy's_wavenumbers_cm-1": "256 291 990", "structure_Å": "N 7.40 3.27 0.41; N 10.07 3.55 0.06; N 4.73 8.20 0.11; N -0.77 10.46 0.45; N 10.13 0.89 0.44; N 0.35 8.14 0.27; N 1.15 1.58 0.22; N 2.06 10.47 0.09; N 4.94 5.41 0.39; N 7.61 6.04 0.20"}}, {"copies": 13, "per_nm²": 9.6, "mean_of_all_copies_eV": {"rev-vdW-DF2": -1.01, "r²SCAN+rVV10": -1.12, "optB88-vdW": -1.06, "RPBE": -0.49}, "in_rev-vdW-DF2": {"copies_by_their_bonds": {"N to 2 Si and 2 Ti": 7, "N to 2 Si and 1 Ti": 3, "N to 1 Si and 2 Ti": 1, "N to 2 Si and 3 Ti": 1, "N to 3 Si and 1 Ti": 1}, "bonds_to_the_slab_Å": {"N–Si": "1.67 to 1.92", "N–Ti": "1.91 to 2.57"}, "to_the_nearest_other_copy_Å": "2.59 to 2.94", "copies_under_a_slab_atom": 4, "mean_bader_charge_e": -2.06, "work_function_eV": 4.45, "largest_move_of_a_slab_atom_Å": 1.02, "the_last_copy_is_bonded": "N to 3 Si and 1 Ti", "the_last_copy's_wavenumbers_cm-1": "430 500 714", "structure_Å": "N 2.18 10.88 0.07; N 5.30 3.41 0.45; N 7.97 3.18 0.41; N 4.78 8.40 -0.01; N 10.12 0.87 0.39; N 1.12 1.21 0.05; N 2.01 8.10 0.30; N 3.67 6.09 -0.45; N -0.47 10.16 0.42; N 6.90 5.98 0.67; N -0.82 3.48 0.41; N 8.64 8.40 -0.06; N 9.59 5.80 -0.50"}}, {"copies": 15, "per_nm²": 11.1, "mean_of_all_copies_eV": {"rev-vdW-DF2": -0.95, "r²SCAN+rVV10": -1.07, "optB88-vdW": -1.02, "RPBE": -0.47}, "in_rev-vdW-DF2": {"copies_by_their_bonds": {"N to 2 Si and 1 Ti": 6, "N to 2 Si and 2 Ti": 5, "N to 1 Si and 2 Ti": 2, "N to 3 Si and 1 Ti": 1, "N to 1 Si and 1 Ti": 1}, "bonds_to_the_slab_Å": {"N–Si": "1.66 to 1.96", "N–Ti": "1.82 to 2.45"}, "to_the_nearest_other_copy_Å": "2.61 to 2.88", "copies_under_a_slab_atom": 4, "mean_bader_charge_e": -2.02, "work_function_eV": 4.66, "largest_move_of_a_slab_atom_Å": 1.67, "the_last_copy_is_bonded": "N to 1 Si and 1 Ti", "the_last_copy's_wavenumbers_cm-1": "211 591 826", "structure_Å": "N 3.99 6.25 0.57; N 5.14 3.77 0.85; N 11.13 3.29 0.52; N 1.95 8.18 0.23; N 1.97 10.85 0.10; N 6.15 0.48 0.68; N 10.26 0.62 0.46; N 9.18 5.33 0.70; N 6.58 6.51 0.75; N -0.68 10.12 0.42; N 4.59 8.91 0.23; N 8.15 2.82 0.56; N 8.61 8.08 -0.36; N 1.24 1.32 -0.02; N 0.45 5.89 0.73"}}, {"copies": 16, "per_nm²": 11.8, "mean_of_all_copies_eV": {"rev-vdW-DF2": -0.89, "r²SCAN+rVV10": -1.02, "optB88-vdW": -0.96, "RPBE": -0.42}, "in_rev-vdW-DF2": {"copies_by_their_bonds": {"N to 2 Si and 1 Ti": 7, "N to 2 Si and 2 Ti": 5, "N to 1 Si and 1 Ti": 3, "N to 3 Si and 1 Ti": 1}, "bonds_to_the_slab_Å": {"N–Si": "1.65 to 1.94", "N–Ti": "1.81 to 2.47"}, "to_the_nearest_other_copy_Å": "2.57 to 2.98", "copies_under_a_slab_atom": 4, "mean_bader_charge_e": -2.01, "work_function_eV": 4.77, "largest_move_of_a_slab_atom_Å": 1.51, "the_last_copy_is_bonded": "N to 2 Si and 2 Ti", "the_last_copy's_wavenumbers_cm-1": "303 543 910", "structure_Å": "N -0.61 10.09 0.44; N -0.46 3.32 0.47; N 2.57 3.81 0.76; N 2.03 10.72 0.04; N 6.13 0.47 0.78; N 5.88 3.73 1.32; N 8.46 2.56 -0.46; N 6.90 10.44 0.67; N 1.80 7.93 0.48; N 8.81 8.00 -0.36; N 9.26 5.20 0.45; N 4.21 6.06 0.53; N 4.39 9.03 0.48; N 6.71 6.60 0.79; N 10.43 0.80 0.20; N 1.38 1.24 0.04"}}, {"copies": 20, "per_nm²": 14.7, "mean_of_all_copies_eV": {"rev-vdW-DF2": -0.91, "r²SCAN+rVV10": -1.04, "optB88-vdW": -0.98, "RPBE": -0.41}, "in_rev-vdW-DF2": {"copies_by_their_bonds": {"N to 2 Si and 2 Ti": 9, "N to 1 Si and 1 Ti": 4, "N to 2 Si and 1 Ti": 3, "N to 3 Si and 1 Ti": 2, "N to 1 Si and 2 Ti": 2}, "bonds_to_the_slab_Å": {"N–Si": "1.65 to 1.84", "N–Ti": "1.77 to 2.48"}, "to_the_nearest_other_copy_Å": "2.53 to 3.05", "copies_under_a_slab_atom": 9, "mean_bader_charge_e": -1.98, "work_function_eV": 5.13, "largest_move_of_a_slab_atom_Å": 1.37, "the_last_copy_is_bonded": "N to 1 Si and 2 Ti", "the_last_copy's_wavenumbers_cm-1": "300 531 890", "structure_Å": "N 9.82 0.75 0.91; N 7.04 8.15 -0.70; N 4.59 8.96 0.49; N 7.41 0.98 -1.18; N 8.92 10.00 -1.22; N 5.63 0.89 1.14; N 9.33 8.10 1.08; N -0.78 10.92 0.47; N 2.08 10.38 0.24; N 7.44 5.77 0.30; N 4.73 6.01 0.46; N 10.24 3.61 -0.04; N 0.60 2.13 0.67; N 2.28 7.67 1.15; N 5.00 2.85 -1.31; N -0.34 7.48 -1.09; N 3.08 3.28 0.73; N 2.19 5.59 -1.08; N 0.47 5.20 1.27; N 7.84 3.14 0.64"}}, {"copies": 22, "per_nm²": 16.2, "mean_of_all_copies_eV": {"rev-vdW-DF2": -0.92, "r²SCAN+rVV10": -1.06, "optB88-vdW": -1.0, "RPBE": -0.42}, "in_rev-vdW-DF2": {"copies_by_their_bonds": {"N to 2 Si and 2 Ti": 7, "N to 1 Si and 1 Ti": 5, "N to 2 Si and 1 Ti": 4, "N to 1 Si and 2 Ti": 3, "N to 3 Si and 1 Ti": 3}, "bonds_to_the_slab_Å": {"N–Si": "1.62 to 1.88", "N–Ti": "1.76 to 2.55"}, "to_the_nearest_other_copy_Å": "2.57 to 2.96", "copies_under_a_slab_atom": 11, "mean_bader_charge_e": -1.97, "work_function_eV": 5.22, "largest_move_of_a_slab_atom_Å": 1.7, "the_last_copy_is_bonded": "N to 2 Si and 1 Ti", "the_last_copy's_wavenumbers_cm-1": "447 600 778", "structure_Å": "N 8.07 2.82 0.86; N -0.62 10.85 0.38; N 6.36 10.25 0.99; N 8.39 10.36 -1.15; N 7.62 0.86 -1.09; N 9.43 8.04 1.15; N 5.49 1.02 1.33; N 0.83 5.29 1.27; N 7.24 7.92 -0.62; N 3.36 0.84 -0.47; N 3.88 10.71 -0.80; N 0.67 8.38 1.53; N 7.92 5.52 0.64; N 3.30 3.54 0.86; N 5.14 2.80 -1.26; N -0.21 7.49 -0.97; N 2.32 5.62 -1.13; N 5.04 5.88 0.30; N 3.00 7.97 0.51; N 10.49 3.62 0.21; N 0.95 2.14 0.62; N 10.26 0.85 1.28"}}], "denser_layers": "With 23 copies PET-MAD's relaxations left no such layer: two copies came within bonding distance (22 starts); one of the slab's atoms left its site (10 starts). DFT didn't try that count. So the last row is where the search ended, and a real layer may saturate before or after it.", "unevenness": "In rev-vdW-DF2 these counts lie above patches of a thinner and a denser layer: 10 (0.43 eV a cell), 15 (0.51 eV a cell), 16 (1.21 eV a cell), 20 (0.33 eV a cell). Either the copies gather into islands, or the denser layer rebuilds the face, or the cell or the search missed a lower arrangement.", "lower_structures": ["In rev-vdW-DF2, with 22 in the cell, a start in which one of the slab's atoms left its site ended 0.17 eV a cell lower, so that layer is at best metastable."], "whether_the_methods_agree_on_further_copies": {"margin_eV": 0.05, "on_each_member's_sign": {"agree": 4, "disagree": 0}, "on_each_pair's_order": {"agree": 3, "disagree": 0, "too_close_to_tell": 3}}, "doubts": ["Some of these results are doubtful; see the notes after them."], "notes_on_the_results": {"doubts": ["With 10, 13, 15, 16, 20, 22 in the cell, atoms of the slab move by up to 1.7 Å, which the listed structures don't show. So those energies include a lifting of atoms or a rebuilding of the face, which wasn't searched for itself. They can lie several eV a cell above the lowest, so no further copy's energy is listed between such a row and the next."]}, "run_times": ["a search for a fragment's layers with the learned potential PET-MAD (115 atoms): 4,727 s on 16 vCPUs (AMD EPYC).", "anneals by molecular dynamics, and relaxations with a learned potential, and not DFT, 10 runs (91 to 112 atoms): 88 to 118 s each on one shared H100.", "relaxations with a learned potential, and not DFT, 10 runs (91 to 112 atoms): 1 to 2 s each on one shared H100.", "rev-vdW-DF2 relaxation of a slab in our DFT code, 40 runs (90 to 112 atoms): 46 to 570 s each on 16 vCPUs (AMD EPYC, Intel Xeon).", "rev-vdW-DF2 single point on a slab in our DFT code, with a search for lower electronic states, 12 runs (90 to 112 atoms): 19 to 632 s each on 16 vCPUs (AMD EPYC, Intel Xeon).", "r²SCAN+rVV10 single point on a slab in our DFT code, with a search for lower electronic states, 11 runs (90 to 112 atoms): 129 to 379 s each on 16 vCPUs (AMD EPYC, Intel Xeon).", "optB88-vdW single point on a slab in our DFT code, with a search for lower electronic states, 11 runs (90 to 112 atoms): 41 to 137 s each on 16 vCPUs (AMD EPYC, Intel Xeon).", "RPBE single point on a slab in our DFT code, with a search for lower electronic states, 11 runs (90 to 112 atoms): 30 to 120 s each on 16 vCPUs (AMD EPYC, Intel Xeon).", "rev-vdW-DF2 force constants of an adsorbate by finite differences in our DFT code, 10 runs (91 to 112 atoms): 70 to 205 s each on 16 vCPUs (AMD EPYC, Intel Xeon)."]}